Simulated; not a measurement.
{"formula": "Ba7CaIr2O12", "space_group": "R32", "property": "Mössbauer parameters", "of": {"nucleus": "193Ir"}, "method": {"name": "r²SCAN", "program": "dft", "known_error": "These runs use the DFT code's usual PAW data, as the ground state did."}, "notes": ["The hyperfine field rests on the calculated magnetic order, leaves out its orbital and dipolar parts, which can be as large, and isn't given as a value. It has hardly been tested at this nucleus, and may be several times off.", "Spin–orbit coupling is left out, which can move the gradients at and beside Ir. In our tests it moved some heavy elements' by next to nothing, and Bi's in Bi₂Se₃ by over half.", "The gradients are those of the magnetic state, whose order, uneven filling of the orbitals or slight distortion can give a site a gradient or an asymmetry that the structure's symmetry forbids.", "The gradient at Ir depends on how its open d shell is filled, which spin–orbit coupling, left out here, can change. In our tests on four salts of Fe with nearly degenerate d orbitals, the splittings were mostly 1.6 to 3 times too large.", "The remaining notes are on the crystal's structure and ground state.", "The magnetic orders were compared without spin–orbit coupling, which is strong on Ir, and can change which is lowest.", "r²SCAN can choose the wrong magnetic order, or give one to a crystal that really has none."], "caution": "The crystal's structure or ground state is in some doubt; see the notes after the results.", "structure": {"cell": {"a": 10.262, "c": 12.195}, "sites": [["Ba", "3a", 0, 0, 0], ["Ba", "9d", 0.3645, 0, 0], ["Ba", "9e", 0.6385, 0, 0.5], ["Ca", "3b", 0, 0, 0.5], ["Ir", "6c", 0, 0, 0.2583], ["O", "18f", 0.0202, 0.1739, 0.1599], ["O", "18f", 0.0192, 0.8495, 0.6406]], "relaxed_in": "r²SCAN", "starting_structure": "a guess, made by putting other elements into another crystal's structure, and relaxing or resizing it with learned potentials"}, "values": {"sites": {"Ir": {"isomer_shift_mm_per_s": -1.03, "quadrupole_splitting_mm_per_s": -4.45, "Vzz_1e21_V_per_m2": -28.3, "asymmetry": 0.35, "Vzz_axis": "at 74° to its shortest bond (to O)", "contact_hyperfine_field_T": null}}}, "ground_state": {"method": "r²SCAN", "program": "dft", "energy_above_hull_meV_per_atom": 8, "magnetic_order": "ferromagnetic", "kind_of_order_is_decided_in_this_method": false}, "notes_on_the_results": {"notes": ["The parameters are for atoms at rest. Velocities are for the γ ray of 73 keV. The splitting has the sign of eQVzz, for the ground level's tabulated quadrupole moment Q of +751 mb (Stone, IAEA, INDC(NDS)-0833, 2021).", "At Ir the calculation gives a contact hyperfine field of −29.7 T, counted as positive along the crystal's net spin moment.", "By Löwdin's projections in the DFT code, Ir's d orbitals hold 7.07 electrons, and dxy + dx²−y² − (dxz + dyz)/2 − dz² is −0.48, with z along the axis of Vzz. These counts move charge from anions to cations, so they compare only between sites with like neighbours, and to about 0.03 electron. A positive imbalance makes Vzz more positive, but uneven p orbitals, which aren't counted, often outweigh it.", "The isomer shift is against Ir metal, from the density at the nucleus by a straight line that is fitted to the measured shifts of 7 sites. So few sites make the known error itself unsure, and five of them are complex ions, which we calculated in salts of our own choice.", "The remaining notes are on the crystal's structure and ground state.", "The magnetic order is undecided, since the lowest states are too close to rank with confidence.", "The gap depends on the order: in r²SCAN and on the same k-points, another state, with opposed spins and no net moment, has a gap that is 0.19 eV wider.", "A distortion to a lower symmetry strains the crystal by up to 0.6% and shifts atoms by up to 0.04 Å, which is averaged out in the structure that is given.", "Without a U, the gap in r²SCAN of a compound with moments on an open d shell can be several times too narrow.", "We don't give the band gap with spin–orbit coupling, which is in doubt."]}, "run_times": {"this_property": ["r²SCAN single point with electric field gradients (22 atoms, 108 k-points, spin-polarised): 2.9 min on 4 vCPUs (Intel Xeon).", "r²SCAN single point (22 atoms, 108 k-points, spin-polarised): 79 s on 16 vCPUs (AMD EPYC).", "Together these used 33 vCPU-minutes."]}}